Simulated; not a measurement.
{"formula": "P2N6H10S", "space_group": "P2_1/c", "property": "point defect", "of": {"defect": "N vacancy", "site": ["N", "4e", 0.1689, 0.6159, 0.6813]}, "method": {"name": "r²SCAN+rVV10 supercell at one k-point, searched from several starting structures in PBEsol, corrected for its size, and set against HSE06's band edges", "program": "VASP 6.6.1, with our DFT code for the band edges and the permittivity, and pydefect 0.10.1 for the correction", "known_error": "Seven anion vacancies' levels were 0.6 eV from measured ones on average, and localised holes were up to 0.8 eV too deep; formation energies were 0.5 eV off for Schottky and Frenkel pairs, nearly all in halides, and a like calculation of neutral oxygen vacancies was 0.8 eV off."}, "notes": ["Charges from +3 to −1 were calculated, in a supercell of 152 atoms whose images lie 11.7 Å apart. There, at one mean-value k-point, away from Γ, VASP relaxed 15 defect structures with PBEsol, and then, with r²SCAN+rVV10, the best at each charge that the defect held. A relaxation stops, often at its first step in the second functional, once it is predicted to gain under 4 meV more in the first or 8 meV in the second, and that gain is counted. One that runs out of steps may have up to 50 meV left. The size correction (after Kumagai and Oba) uses a static permittivity of 4.4 to 6.3 by axis. Of the six sites that N has, only three were calculated.", "The remaining notes are on the crystal's structure and ground state.", "In a crystal of molecules, the gap in r²SCAN+rVV10 was typically 35 to 45% narrower than by G₀W₀ in our tests."], "caution": "Some of these results are doubtful; see the notes after them.", "values": {"host_band_gap_eV": 5.65, "stable_charges": [1, 0, -1], "further_charges_may_be_stable": true, "transition_levels": [{"charges": "+1/0", "above_valence_band_eV": null, "below_conduction_band_eV": null}, {"charges": "0/-1", "above_valence_band_eV": 3.08, "below_conduction_band_eV": 2.57, "kind": "hole localised at the defect"}], "formation_energy_with_fermi_level_at_valence_band_top_eV": {"+1": -0.5, "0": 1.82, "-1": 4.91}, "formation_energy_with_fermi_level_in_mid_gap_eV": 1.82, "growth_for_these_energies": {"chemical_potentials_from_elements_at_0_K_eV": {"N": -1.01}, "in_equilibrium_with": ["elemental P", "solid P₃N₉H₁₂ from the Materials Project", "solid PN₃H₆S from the Materials Project", "solid (NH₄)₂S from OQMD"]}, "unpaired_electrons": {"+1": 0, "0": 1, "-1": 0}}, "structure": {"cell": {"a": 9.954, "b": 7.555, "c": 9.862, "beta": 107.38}, "sites": [["P", "4e", 0.1345, 0.0851, 0.2152], ["P", "4e", 0.3074, 0.6985, 0.6583], ["N", "4e", 0.0125, 0.5631, 0.2424], ["N", "4e", 0.0803, 0.2203, 0.0761], ["N", "4e", 0.1689, 0.6159, 0.6813], ["N", "4e", 0.2995, 0.5895, 0.1267], ["N", "4e", 0.339, 0.6026, 0.523], ["N", "4e", 0.4389, 0.6881, 0.8076], ["H", "4e", -0.0053, 0.1758, -0.0031], ["H", "4e", 0.0186, 0.0389, 0.6769], ["H", "4e", 0.0581, 0.6766, 0.2208], ["H", "4e", 0.1569, 0.242, 0.5329], ["H", "4e", 0.2691, 0.542, 0.0261], ["H", "4e", 0.263, 0.5242, 0.4601], ["H", "4e", 0.2971, 0.4998, 0.2027], ["H", "4e", 0.3993, 0.6631, 0.4693], ["H", "4e", 0.4516, 0.5649, 0.8517], ["H", "4e", 0.4687, 0.2347, 0.7032], ["S", "4e", 0.2975, 0.2078, 0.3538]], "relaxed_in": "r²SCAN+rVV10", "starting_structure": "a calculated one from the Materials Project"}, "ground_state": {"method": "r²SCAN+rVV10", "program": "our DFT code", "energy_above_hull_meV_per_atom": 0, "magnetic_order": "none"}, "notes_on_the_results": {"notes": ["Aligned by the mean electrostatic potential, HSE06's valence-band top lies 0.50 eV below r²SCAN+rVV10's, and its conduction-band bottom 0.39 eV above r²SCAN+rVV10's, whose gap is 4.76 eV with the supercell's settings. Unless it is said below, a deep level stays put while those edges move, so its depth changes by that edge's shift.", "The level (+1/0) isn't settled, since if the localised hole comes out too deep, it comes out too near the valence band. The crossing (+1/−1) doesn't depend on that, and lies 2.70 eV above the valence-band top. At the level (0/−1) the hole is localised on a pair of P that were 3.18 Å apart. Its energy is taken from the orbital that it empties, in the distorted cell with that orbital filled, since r²SCAN would spread it out, and moves with the valence-band top from r²SCAN to HSE06. In our tests holes that spread this far over their neighbours came out 0.2 to 0.3 eV too deep in a cell of the usual size.", "At a charge of +1, one H atom nearby moves 1.3 Å towards the site, and then has 1 N at 1.02 Å, while one other H atom moves 0.8 Å towards the site. At a charge of −1, its 2 nearest P (at first 1.60 Å away) move by up to 0.2 Å outwards and 0.1 Å inwards. At a charge of 0 the defect has the localised hole. It is shared by two P, which close from 3.18 to 2.80 Å and hold 28% and 24% of its orbital.", "By these energies the crystal can't form from H₂ and N₂ at 1000 K and 1 bar (−0.71 eV for H and −1.03 eV for N), so the growth that needs the least of those gases is taken, whether or not it is the best.", "The following capture's numbers are only for information, and aren't settled, since the carrier is loosely trapped, and in GaN such a one's emission came out 0.8 eV too low. At a charge of 0 the defect can capture an electron from the conduction-band bottom, which frees 2.57 eV. The atoms then move, by 4.4 amu^½ Å in mass-weighted distance, and give 1.20 eV to phonons, so the emission peaks at 1.37 eV. Of that relaxation, 0.24 eV is the correction for the cell's size, mostly for the ions' polarisation beyond it. The motion and its forces are only those within the cell. By the forces that set off that motion, the phonons' mean energy is 79 meV, and so the Huang–Rhys factor is 15. That makes the band 0.73 eV wide at half its height in the cold, and 0.76 eV at 300 K. The two states' parabolas cross 0.39 eV up, which is the classical barrier to capture without light. Any error in HSE06's gap passes into these energies.", "It didn't settle on every site, so a lower one may have been missed.", "With the Fermi level at the valence-band top, S on N's site and a distant vacancy of S together cost 0.7 eV less, so there this vacancy may turn into such a pair. By this method a hole also traps itself in the perfect crystal, by 0.57 eV, so no more than the rest of its depth binds it to the defect.", "These numbers aren't settled, and are only for information. Counted from the valence-band top, the runs put the level (+1/0) at 2.32 eV.", "With the Fermi level less than 0.50 eV above the valence-band top, or less than 0.75 eV below the conduction-band bottom, its energy is below zero, so it would form until it had pushed the Fermi level back.", "Only the nearest neighbours are listed, so longer bonds may be left out. HSE06 often makes so wide a gap too narrow, by a few tenths of an eV or, in the widest, by over 2 eV, so levels may lie further from one edge or both than is given, and one just inside the true gap may be missed. The edges' error also passes into the formation energies of charged states, and of those with a shallow or localised carrier."]}, "run_times": {"this_property": ["Our DFT code, r²SCAN single point, 2 runs (76 atoms): 9 s (18 k-points) and 29 s (60 k-points) on 16 vCPUs (Intel Xeon).", "Our DFT code, r²SCAN single point with band energies, 3 runs (76 atoms): from 8 s (18 k-points, bands at 5 k-points) to 42 s (18 k-points, bands at 68 k-points) on 16 vCPUs, summing to 73 s.", "Our DFT code, HSE06 single point (76 atoms, 8 k-points): 89 s on 32 vCPUs (Intel Xeon).", "Our DFT code, r²SCAN DFPT Γ-point phonons, permittivity and Born charges with their ground state (76 atoms, 18 k-points, further k-points of its own for the field's response): 4.8 min on 16 vCPUs (Intel Xeon).", "pydefect, finite-size charge corrections, 24 runs: 1 to 7 s each on 4 vCPUs, summing to 63 s.", "Its runs, timed or not, include those on the perfect crystal, and any on an element, but not those behind its hull of competing phases."]}}